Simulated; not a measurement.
{"formula": "CsNp2O7", "space_group": "Pm", "property": "Mössbauer parameters", "of": {"nucleus": "237Np"}, "method": {"name": "r²SCAN", "program": "dft", "known_error": "In our tests its isomer shifts missed 6 measured ones by 6 mm/s on average, of a range of 92."}, "notes": ["The parameters are for atoms at rest. They are calculated with harder PAW data than usual. Velocities are for the γ ray of 59.54 keV. They are calculated without the U, on the structure and in the magnetic order that r²SCAN+U gave. The coupling is eQVzz, for the ground level's tabulated quadrupole moment Q of +3886 mb (Stone, IAEA, INDC(NDS)-0833, 2021). A site's number counts its element's sites in the structure's order.", "The isomer shift is against NpAl₂, from the density at the nucleus by a straight line that is fitted to the measured shifts of 6 sites. So few sites, of which only one is in a metal, make the known error itself unsure. The one of Np(VI) was missed by 16 mm/s when it was left out of the fit. We haven't compared this nucleus's calculated couplings with measured ones.", "Spin–orbit coupling is left out, which can move the gradients at and beside Np. In our tests it moved some heavy elements' by next to nothing, and Bi's in Bi₂Se₃ by over half.", "The gradients are those of the magnetic state, whose order, uneven filling of the orbitals or slight distortion can give a site a gradient or an asymmetry that the structure's symmetry forbids.", "The remaining notes are on the crystal's structure and ground state.", "The ground state's moments on neptunium are the spins alone, without the orbital moments that spin–orbit coupling brings. The real moments on neptunium, and their order, may be quite different, or they may vanish.", "With spin–orbit coupling a gap in r²SCAN+U is usually too narrow, so it needn't be nearer the real one than the gap without.", "r²SCAN+U can choose the wrong magnetic order, or give one to a crystal that really has none.", "With a U, an order of the f orbitals can distort a crystal far more than it really does."], "caution": "The crystal's structure or ground state is in some doubt; see the notes after the results.", "values": {"sites": {"Np1": {"isomer_shift_mm_per_s": -77, "quadrupole_coupling_mm_per_s": null}, "Np2": {"isomer_shift_mm_per_s": -53, "quadrupole_coupling_mm_per_s": null}}, "mean_isomer_shift_mm_per_s": -65}, "structure": {"cell": {"a": 6.248, "b": 4.2, "c": 7.192, "beta": 112.39}, "sites": [["Cs", "1a", 0, 0, 0], ["Np", "1b", 0.3217, 0.5, 0.6867], ["Np", "1b", 0.6052, 0.5, 0.2996], ["O", "1a", 0.3193, 0, 0.6894], ["O", "1a", 0.6033, 0, 0.3036], ["O", "1b", 0.0074, 0.5, 0.6118], ["O", "1b", 0.3413, 0.5, 0.3747], ["O", "1b", 0.3628, 0.5, 0.9859], ["O", "1b", 0.6297, 0.5, 0.7551], ["O", "1b", 0.8336, 0.5, 0.2059]], "relaxed_in": "r²SCAN+U (U = 1 eV on Np)", "starting_structure": "a calculated one from the Alexandria database"}, "ground_state": {"method": "r²SCAN+U", "program": "dft", "energy_above_hull_meV_per_atom": 55, "magnetic_order": "antiferromagnetic"}, "notes_on_the_results": {"notes": ["At Np1 the calculation gives a quadrupole coupling eQVzz of +212.88 mm/s, from Vzz = +109 towards a neighbouring O and η = 0.06, with Vzz in 10²¹ V/m².", "At Np2 the calculation gives a quadrupole coupling eQVzz of −114.41 mm/s, from Vzz = −58.5 along b and η = 0.70, with Vzz in 10²¹ V/m².", "No quadrupole coupling is given as a value, since the f shell may be partly filled, and this calculation can't be relied on for which of its orbitals are filled.", "No hyperfine field is given, since at Np it usually comes mostly from the 5f electrons' orbital moment, which needs spin–orbit coupling.", "The remaining notes are on the crystal's structure and ground state.", "The crystal's relaxation began in space group P2/m with 10 atoms in the primitive cell, and didn't keep that symmetry.", "The electrons with a U may settle in several states, and this is the lowest that a search found in this cell."]}, "run_times": {"this_property": ["r²SCAN single point (20 atoms, 30 k-points, spin-polarised): 3.1 min on 4 vCPUs (Intel Xeon).", "r²SCAN single point (20 atoms, 126 k-points, spin-polarised): 77 s on 16 vCPUs (AMD EPYC).", "r²SCAN single point with electric field gradients (20 atoms, 126 k-points, spin-polarised, 800 eV cutoff): 3.1 min on 16 vCPUs (AMD EPYC).", "Together these used 82 vCPU-minutes."]}}